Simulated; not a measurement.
{"formula": "SrLaAuTe3", "space_group": "Cmcm", "property": "relaxed structure and formation energy", "method": {"name": "r²SCAN+rVV10", "program": "dft"}, "notes": ["A learned potential took the relaxation's first steps, and DFT finished it. No distortion of lower symmetry was looked for, except any that an order of spins or orbitals brings, so the crystal may be unstable against one.", "The values with spin–orbit coupling rest on a further run, with no atom moved. All the others leave it out.", "The hull is built from a list of measured and predicted phases of these elements, in the same method. Most of those were relaxed by a learned potential and then loosely by DFT, which in a few left the potential's cell as it was.", "In our tests the cohesive energies of 22 transition metals missed by 0.4 eV per atom on average, and a compound carries its elements' errors in proportion.", "A label such as Te1 counts that element's sites, in the structure's order.", "The formation energy is relative to fcc Sr (ferromagnetic in r²SCAN+rVV10, unlike the real metal; the moments lower that metal by about 8 meV per Sr atom), double hcp La, fcc Au and trigonal Te.", "Our list of phases has no other structure of this formula, so none was compared.", "Without spin–orbit coupling, a narrow gap in r²SCAN+rVV10 of a compound of Sb, Te, Hg or Tl can be too wide as well as too narrow.", "With spin–orbit coupling a gap in r²SCAN+rVV10 is usually too narrow, so it needn't be nearer the real one than the gap without."], "structure": {"cell": {"a": 4.455, "b": 14.752, "c": 11.721}, "sites": [["Sr", "4c", 0, 0.2403, 0.25], ["La", "4a", 0, 0, 0], ["Au", "4c", 0, 0.5307, 0.25], ["Te", "4c", 0, 0.9113, 0.25], ["Te", "8f", 0, 0.3514, 0.5661]], "relaxed_in": "r²SCAN+rVV10", "before_relaxation": {"source": "a calculated one from the Alexandria database", "space_group": "Cmcm", "cell": {"a": 4.488, "b": 14.903, "c": 11.81}, "sites": [["Sr", "4c", 0, 0.2387, 0.25], ["La", "4a", 0, 0, 0], ["Au", "4c", 0, 0.5304, 0.25], ["Te", "4c", 0, 0.9109, 0.25], ["Te", "8f", 0, 0.3521, 0.5653]]}}, "values": {"formation_energy_eV_per_atom": -1.456, "energy_above_hull_meV_per_atom": 45, "cohesive_energy_eV_per_atom": 4.37, "band_gap_eV": 1.15, "gap_is_direct": false, "least_direct_gap_eV": 1.33, "density_g_per_cm3": 6.95, "volume_Å3_per_atom": 32.1, "magnetic_order": "none", "formation_energy_with_spin_orbit_eV_per_atom": -1.447, "band_gap_with_spin_orbit_eV": 0.98, "least_direct_gap_with_spin_orbit_eV": 1.16, "dimensions_of_bonding": 3, "is_polar": false, "nearest_neighbours_Å": {"Au–Te": 2.77, "La–Te": 3.21, "Sr–Te": 3.37}, "neighbours": {"Sr": "8 Te (2 at 3.37, 4 at 3.38 and 2 at 4.05 Å) and 2 Au at 3.81 Å [1 more Te at 4.85 Å]", "La": "6 Te (2 at 3.21 and 4 at 3.22 Å) and 4 Au at 3.71 Å [LaTe₆ octahedron, angles 87 to 93°]", "Au": "4 Te (2 at 2.77 and 2 at 2.84 Å) and 4 La at 3.71 Å [AuTe₄ tetrahedron, angles 102 to 113°]", "Te1": "2 Au at 2.84 Å (103° apart), 2 La at 3.21 Å and 2 Sr at 3.37 Å", "Te2": "1 Au at 2.77 Å, 2 La at 3.22 Å and 3 Sr (2 at 3.38 and 1 at 4.05 Å)"}, "lowest_mixture_of_other_formulas": [{"formula": "LaTe2", "space_group": "P4bm", "share_of_atoms": 0.5, "formation_energy_eV_per_atom": -1.642, "structure_is_from": "the Materials Project"}, {"formula": "SrTe", "space_group": "Fm-3m", "share_of_atoms": 0.333, "formation_energy_eV_per_atom": -2.04, "structure_is_from": "the Materials Project"}, {"formula": "Au", "share_of_atoms": 0.167}], "energy_above_that_mixture_meV_per_atom": 45}, "notes_on_the_results": {"notes": ["Through its 8 Te, Sr shares faces with 2 Sr, edges with 4 Sr, 6 La and 3 Au, and corners with 4 La and 4 Au. Through its 6 Te, La shares edges with 6 Sr, 2 La and 4 Au, and corners with 4 Sr and 2 La (La–Te–La 132°). Through its 4 Te, Au shares edges with 3 Sr and 4 La, and corners with 4 Sr and 2 Au (Au–Te–Au 103°).", "No moments survive from a start with parallel spins.", "The band gap is indirect, from Γ to a point near k = (0, 0.78, 0.06). The least direct gap lies at Γ. Here k is in the reciprocal axes of the conventional cell."], "on_the_method": {"known_error": "On compounds with a large volume per atom in our tests, it missed measured formation enthalpies by 0.06 eV per atom and volumes by 1.7% on average. Its competing phases and elements may have used any of our builds. Put on one zero, their energies agreed within 0.13 meV per atom in nine of ten, but about one magnetic run in fifty ended in another state."}}, "run_times": {"relaxation_and_ground_state": ["r²SCAN+rVV10 single point, 3 runs (12 atoms): from 16 s (24 k-points) to 27 s (24 k-points, spin-polarised) on 4 vCPUs (AMD EPYC), summing to 69 s.", "r²SCAN+rVV10 relaxation (12 atoms, 24 k-points, 6 steps): 35 s on 4 vCPUs (AMD EPYC).", "r²SCAN+rVV10 single point with band energies (12 atoms, 24 k-points, bands at 62 k-points): 12 s on 16 vCPUs (AMD EPYC).", "r²SCAN+rVV10 single point with band energies (12 atoms, 24 k-points, bands at 12 k-points): 22 s on 4 vCPUs (AMD EPYC).", "r²SCAN+rVV10+SOC single point with band energies, 2 runs (12 atoms, 24 k-points): 16 s (bands at 11 k-points) and 21 s (with a search for the band edges over many further k-points) on 16 vCPUs (AMD EPYC).", "Together these used 21 vCPU-minutes."]}}